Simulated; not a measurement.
{"formula": "V5CrRu2", "space_group": "I4/mmm", "property": "magnetic ground state among collinear orders", "method": {"name": "r²SCAN", "program": "dft", "known_error": "On metals of V to Ni other than oxides and halides in our tests, it told rightly whether a magnet has a net moment or is an antiferromagnet in 82 of 96, made strong magnets' net moments 14% too large on average, and gave moments to 13 of 22 that have no magnetic order. Its competing phases and elements may have used any of our builds. Put on one zero, their energies agreed within 0.13 meV per atom in nine of ten, but about one magnetic run in fifty ended in another state."}, "notes": ["The moments are spins alone, and a site's is that within a sphere whose radius is about 0.4 of its atom's shortest bond.", "A label such as V1 counts that element's sites, in the structure's order.", "Moments that are too large can reverse the polarisation's sign, as they do in iron.", "r²SCAN puts the magnetic metals Cr, Fe and Co too low in energy beside many of their compounds, so one that has been made can seem unstable, most of all where that element is among its competing phases.", "In our tests r²SCAN made most magnetic metals' net moments too large, a few by over half. A weak moment can be several times too large, and even a large one may not be real."], "caution": "Some of these results are doubtful; see the notes after them.", "values": {"magnetic_order": "ferrimagnetic", "kind_of_order_is_decided_in_this_method": true, "net_moment_μB_per_formula_unit": 0.66, "magnetisation_T": 0.074, "site_moments_μB": {"V1": 0.71, "V2": -0.37, "Cr": 1.06, "Ru": 0.2}, "spin_polarisation_at_fermi_level_percent": -36, "list_of_orders": [{"order": "the ground state's order (spins opposed in all of the V1–V2 pairs at 2.54 Å and none of the V2–V2 pairs at 3.06 Å)", "energy_meV_per_magnetic_atom": 0}, {"order": "spins opposed in all of the V1–V2 pairs at 2.54 Å and all of the V2–V2 pairs at 3.06 Å (0.2 μB on V and 0.6 μB on Cr)", "energy_meV_per_magnetic_atom": 11.4}, {"order": "spins opposed in all of the V1–V2 pairs at 2.54 Å and all of the V2–V2 pairs at 3.06 Å (0.2 to 0.4 μB on V and 0.6 μB on Cr)", "energy_meV_per_magnetic_atom": 11.4}]}, "structure": {"cell": {"a": 4.181, "c": 11.905}, "sites": [["V", "2a", 0, 0, 0], ["V", "8g", 0, 0.5, 0.1215], ["Cr", "2b", 0, 0, 0.5], ["Ru", "4e", 0, 0, 0.2505]], "relaxed_in": "r²SCAN", "starting_structure": "a calculated one from the Alexandria database"}, "ground_state": {"method": "r²SCAN", "program": "dft", "energy_above_hull_meV_per_atom": 22}, "notes_on_the_results": {"notes": ["By their coarse meshes of k-points, the list's energies can be several meV off.", "The polarisation is averaged over about 0.1 eV, and is negative since it favours the minority spin.", "This is the lowest state found from 32 collinear starts. The list's distances and energies, per magnetic atom, are from rougher runs with fewer k-points, on the structure relaxed from parallel spins. With the two compared states relaxed and with the full k-points, the best other state whose large spins aren't parallel (spins opposed in all of the V1–V2 pairs at 2.54 Å and all of V2–V2 at 3.06 Å) lies 19.3 meV per magnetic atom higher. The list leaves out the state without moments, which lies at +14.6. The atoms that count as magnetic here are 1/5 of the V and all of the Cr."]}}